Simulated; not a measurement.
{"formula": "LaIn5Al", "space_group": "P4/mmm", "property": "electric field gradients and quadrupole couplings", "method": {"name": "r²SCAN", "program": "dft", "known_error": "In our tests on 74 crystals, 83 quadrupole couplings of various elements lay typically 10% from the measured ones, and within 25% four times in five, though small ones can be far off."}, "notes": ["The gradients are for atoms at rest. Vzz is the tensor's principal value of largest size. A coupling is the size of eQVzz/h, for the isotope's tabulated quadrupole moment Q (Stone, IAEA, INDC(NDS)-0833, 2021). A site's number counts its element's sites in the structure's order.", "Spin–orbit coupling is left out, which can move the gradients at and beside In. In our tests it moved some heavy elements' by next to nothing, and Bi's in Bi₂Se₃ by over half.", "At La, In1 and In2, a coarser mesh of k-points may change the gradient by up to a quarter, or by 0.04 × 10²¹ V/m² where it is small."], "structure": {"cell": {"a": 4.933, "c": 7.573}, "sites": [["La", "1a", 0, 0, 0], ["In", "1c", 0.5, 0.5, 0], ["In", "4i", 0, 0.5, 0.2984], ["Al", "1b", 0, 0, 0.5]], "relaxed_in": "r²SCAN", "starting_structure": "a calculated one from the Alexandria database"}, "values": {"sites": {"La": {"Vzz_1e21_V_per_m2": -0.55, "asymmetry": 0.0, "isotope": "139La", "quadrupole_coupling_size_MHz": 2.76, "highest_NQR_line_MHz": 0.591}, "In1": {"Vzz_1e21_V_per_m2": 8.83, "asymmetry": 0.0, "isotope": "115In", "quadrupole_coupling_size_MHz": 165, "highest_NQR_line_MHz": 27.5}, "In2": {"Vzz_1e21_V_per_m2": 13.6, "asymmetry": 0.05, "isotope": "115In", "quadrupole_coupling_size_MHz": 254, "highest_NQR_line_MHz": 42.3}, "Al": {"Vzz_1e21_V_per_m2": -0.22, "asymmetry": 0.0, "Vzz_axis": "along c", "isotope": "27Al", "quadrupole_coupling_size_MHz": 0.781, "highest_NQR_line_MHz": 0.234}}}, "ground_state": {"method": "r²SCAN", "program": "dft", "energy_above_hull_meV_per_atom": 54, "magnetic_order": "none"}, "notes_on_the_results": {"notes": ["By Löwdin's projections, Al's p orbital along the axis of Vzz holds 0.72 electrons, and the two across it 0.70 each on average. These counts move charge from anions to cations, so they compare only between sites with like neighbours, and to about 0.03 electron. In our tests an imbalance of under 0.2 electron followed the gradient poorly."]}, "run_times": {"this_property": ["r²SCAN single point with electric field gradients (7 atoms, 2,268 k-points): 9 s on 16 vCPUs (AMD EPYC).", "r²SCAN single point with electric field gradients (7 atoms, 972 k-points): 20 s on 4 vCPUs (AMD EPYC).", "r²SCAN single point (7 atoms, 490 k-points): 9 s on 4 vCPUs (AMD EPYC).", "Together these used 4.3 vCPU-minutes."]}}